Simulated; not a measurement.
{"formula": "HgZnGeS4", "space_group": "I-4", "property": "Bader charges", "method": {"name": "r²SCAN, with Bader's analysis of the density", "program": "our DFT code", "known_error": "In our tests on over 100 crystals, our DFT code's and VASP's mean charges of an element differed by 0.01 e in the median, and by about 0.3 e at most, in perchlorates, where our DFT code's match a calculation with all the electrons."}, "notes": ["A Bader charge is not an oxidation state: in a salt it's usually smaller, and in an alloy it also counts how the atoms share the space.", "Our own script averages the atoms' charges, and gives any maximum of the density on a bond between two like atoms of a non-metal or metalloid to those atoms.", "The values leave out spin–orbit coupling.", "The remaining notes are on the crystal's structure and ground state.", "The gap in r²SCAN is typically 20 to 30% too narrow, by our tests."], "structure": {"cell": {"a": 5.252, "c": 11.426}, "sites": [["Hg", "2a", 0, 0, 0], ["Zn", "2c", 0, 0.5, 0.25], ["Ge", "2d", 0, 0.5, 0.75], ["S", "8g", 0.2136, 0.2346, 0.6327]], "relaxed_in": "r²SCAN", "starting_structure": "a calculated one, made by putting other elements into a structure from the Materials Project or the Crystallography Open Database and relaxing it with the learned potential PET-OMat"}, "values": {"mean_charges_e": {"Hg": 0.59, "Zn": 0.96, "Ge": 1.42, "S": -0.74}, "mean_basin_volumes_Å3": {"Hg": 24.4, "Zn": 13.4, "Ge": 13.0, "S": 26.7}}, "ground_state": {"method": "r²SCAN", "program": "our DFT code", "energy_above_hull_meV_per_atom": 30, "magnetic_order": "none"}, "run_times": {"this_property": ["Our DFT code, r²SCAN single point with Bader charges (7 atoms, 245 k-points): 15 s on 4 vCPUs (Intel Xeon)."]}}